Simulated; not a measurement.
{"subject": "Diffusion of Cl in place of Co, with one Co vacancy, along the Σ5 (310)[001] symmetric tilt boundary of CoSi2 (fluorite)", "series": ["Vacancies, alone or with a guest, diffusing along the Σ5 (310)[001] symmetric tilt boundary of CoSi2 (fluorite), in which the moving element changes", "Diffusion of Cl in place of Co, with one Co vacancy, along grain boundaries of CoSi2 (fluorite), in which the boundary changes"], "method": "Plane-wave PAW r²SCAN, at a cutoff of 510 eV, with no spin–orbit coupling, zero-point energy, tunnelling or entropy. The periodic cell has 174 sites and one defect, 8.4 Å from its images. Its size is fixed, as are the atoms at its second boundary, 12.4 Å away. The perfect crystal's cell has 96 sites, and meshes that are about as dense. The perfect crystal's lowest form was also relaxed in r²SCAN in a cell of 324 sites. That changes its lowest energy by -0.16 eV in r²SCAN, and the segregation energies count from there. PBEsol and RPBE take r²SCAN's change. The perfect crystal's barriers are still the smaller cell's. A learned potential proposed the defect's forms and the hops between them, some of several atoms at once, within about 4.5 Å of the boundary. An optimiser of ours then relaxed on r²SCAN's forces the forms that might be lowest, and the forms and saddles of the lowest routes, aiming at 0.03 eV/Å, on 4 k-points and with a Gaussian smearing of 0.25 eV. Those runs had no spin. It passed by those of the host's hops that the potential, corrected by the case's DFT results, put about 0.3 eV or more under their route's top. For some lesser hop it found only a path that stays under the route's top, and no saddle. Hops in which atoms pass from site to site in a ring round the cell, or that take an antisite about half its width from the rest of the defect, were left out. Each relaxed hop was traced from end to end, in steps that move no atom by more than about 1 Å, so a short one may have no points but its ends and its top. No frequencies were calculated. Each energy is a single point on 26 k-points, with a search for lower electronic states, extrapolated from a smearing of 0.15 eV. There the program solves a few k-points and interpolates to the rest, and the search's trials take a coarser mesh. The other methods are such single points on r²SCAN's deciding structures, on 26 k-points, scaled to their own volume of CoSi2: PBEsol (390 eV, lengths × 0.9993) and RPBE (390 eV, lengths × 1.0144). Lengths, charges and moments are r²SCAN's. A route is a chain of hops that carries Cl on without end, at least partly along the named direction, and its migration barrier is its highest point over that defect's lowest form. A guest and its vacancy or extra atom travel together, within about half the cell's width, so routes on which they part are left out. Of the host's atoms only Co was sent from site to site, so forms and routes with antisites weren't sought, though any that turned up count. They could raise or lower the barrier. Each migration barrier counts from the lowest state in its own cell, so where the boundary binds the mover it can have a higher one than the crystal and still carry more.", "known_errors": "In random cases without a gap, a second search, twice as hard and on another potential, changed the easiest direction's value by 0.03 eV on average (2% of the mean value), and by over 0.1 eV in 4 of 32, and the other direction's by 0.02 eV on average (1% of the mean value), and by over 0.1 eV in 3 of 32. In tests, mostly of metals' grain boundaries, a new search in a cell of about twice the area changed the easiest direction's value by 0.15 eV on average (8% of the mean value), and by over 0.1 eV in 7 of 12, and the other direction's by 0.13 eV on average (6% of the mean value), and by over 0.1 eV in 3 of 11. One ordered boundary or interface at 0 K isn't a real one, which is more disordered and has many routes. ", "lab_check": "Too few measurements could be compared to pass or fail our migration barriers in conducting compounds. The mean error of r²SCAN was 1.56 eV for 3 loosely measured activation energies of guests in films of TiN (205% of their size, with all of ours too high). Such measurements disagree widely, and a film may have open gaps between its grains.", "clean_boundary": {"method": "r²SCAN", "crystal": "fluorite", "sigma": 5, "disorientation_deg": 36.87, "energy_J_m2": 1.29, "excess_volume_A": 0.22, "roomiest_hole_radius_A": 2.49, "roomiest_hole_radius_in_the_bulk_A": 2.3, "repeat_in_coincidence_cells": 2, "found_by": "A search of 6,984 trials on interatomic potentials, ranked by the learned PET-MAD, varied the grains' slide, the boundary's number of atoms and its repeat, at the crystal's composition. r²SCAN relaxed the lowest candidates, and this is the lowest of those that ended soundly, or the simplest that ties with it. Another form lies within 3% of its energy."}, "doubts": ["At the boundary a lone Co vacancy's lowest form has antisites in r²SCAN. Those weren't sought systematically beside the guest, so the pair may be only metastable, and its values don't compare with that vacancy's.", "Some of these results are doubtful; see the notes after them."], "in_the_perfect_crystal": [{"defect": "Cl in place of Co, with one Co vacancy", "searched": {"PET-MAD": {"starts": 104, "forms": 29, "paths": 305}, "r²SCAN": {"forms": 4, "paths": 5, "further_tops_looked_at": 3}}, "forms": [{"form": "A", "Cl": {"neighbours_A": {"Si": [2.46, 2.46, 2.59, 2.59, 2.59, 2.6, 2.79, 2.79]}, "next_atom_beyond_those_A": 3.57, "Voronoi_volume_A3": 15.3, "from_the_nearest_Co_site_A": 0.24, "Bader_charge_e": -0.9}, "emptiest_Co_site_before_it_was_emptied": {"neighbours_A": {"Si": [2.3, 2.3, 2.3, 2.3, 2.3, 2.3, 2.3, 2.3]}, "next_atom_beyond_those_A": 3.76, "Voronoi_volume_A3": 10.6}, "nearest_atom_to_that_site_now_A": 1.92, "Cl_to_that_A": 4.0, "over_the_lowest_form_eV": {"r²SCAN": 0.0}}, {"form": "B", "Cl": {"neighbours_A": {"Si": [2.21, 2.41, 2.42, 2.66, 2.74, 2.84]}, "next_atom_beyond_those_A": 2.92, "Voronoi_volume_A3": 15.4, "from_the_nearest_Co_site_A": 0.58, "Bader_charge_e": -0.98}, "emptiest_Co_site_before_it_was_emptied": {"neighbours_A": {"Si": [2.3, 2.3, 2.3, 2.3, 2.3, 2.3, 2.3, 2.3]}, "next_atom_beyond_those_A": 3.76, "Voronoi_volume_A3": 10.6}, "nearest_atom_to_that_site_now_A": 1.95, "Cl_to_that_A": 4.14, "host_atoms_well_off_their_sites": 1, "over_the_lowest_form_eV": {"r²SCAN": 1.51}}, {"form": "C", "Cl": {"neighbours_A": {"Si": [2.14], "Co": [2.19]}, "next_atom_beyond_those_A": 2.72, "Voronoi_volume_A3": 17.4, "from_the_nearest_Co_site_A": 1.86, "Bader_charge_e": -0.8}, "antisites": ["Si on Co, 3.8 Å from the empty site"], "atoms_between_sites": ["Cl", "Co"], "element_of_the_empty_site": "Co", "emptiest_Co_site_before_it_was_emptied": {"neighbours_A": {"Si": [2.3, 2.3, 2.3, 2.3, 2.3, 2.3, 2.3, 2.3]}, "next_atom_beyond_those_A": 3.76, "Voronoi_volume_A3": 10.6}, "nearest_atom_to_that_site_now_A": 0.04, "Cl_to_that_A": 2.73, "host_atoms_well_off_their_sites": 2, "over_the_lowest_form_eV": {"r²SCAN": 1.89}}, {"form": "D", "Cl": {"neighbours_A": {"Si": [2.22, 2.53, 2.53, 2.69, 2.76, 2.81, 2.95], "Co": [2.93]}, "next_atom_beyond_those_A": 3.27, "Voronoi_volume_A3": 16.9, "from_the_nearest_Co_site_A": 0.41, "Bader_charge_e": -0.88}, "antisites": ["Si on Co, 2.3 Å from the empty site"], "atoms_between_sites": ["Co"], "element_of_the_empty_site": "Si", "emptiest_Co_site_before_it_was_emptied": {"neighbours_A": {"Si": [2.3, 2.3, 2.3, 2.3, 2.3, 2.3, 2.3, 2.3]}, "next_atom_beyond_those_A": 3.76, "Voronoi_volume_A3": 10.6}, "nearest_atom_to_that_site_now_A": 0.23, "Cl_to_that_A": 3.4, "host_atoms_well_off_their_sites": 2, "over_the_lowest_form_eV": {"r²SCAN": 2.41}}], "main_hops": [{"hop": 1, "between_forms": ["C", "D"], "atoms_that_move_A": [["Cl", 1.76]], "Cl_at_the_top": {"neighbours_A": {"Si": [2.14]}, "next_atom_beyond_those_A": 2.68, "Voronoi_volume_A3": 17.8, "Bader_charge_e": -0.85}, "top_over_its_two_ends_eV": {"r²SCAN": [0.55, 0.03]}, "top_over_the_lowest_form_eV": {"r²SCAN": 2.44}}, {"hop": 2, "between_forms": ["A", "B"], "atoms_that_move_A": [["Co", 2.5]], "Co_at_the_top": {"neighbours_A": {"Si": [2.12, 2.12, 2.14, 2.26]}, "next_atom_beyond_those_A": 2.71, "Voronoi_volume_A3": 13.4, "Bader_charge_e": -0.84}, "top_over_its_two_ends_eV": {"r²SCAN": [2.72, 1.21]}, "top_over_the_lowest_form_eV": {"r²SCAN": 2.72}}], "lowest_route_in_any_direction": {"hops_in_a_repeat": 22, "repeat_A": 3.76, "highest_hop": 2, "migration_barrier_eV": {"r²SCAN": 2.72, "PBEsol": 2.62, "RPBE": 2.36}}}], "at_the_boundary": [{"defect": "Cl in place of Co, with one Co vacancy", "searched": {"PET-MAD": {"starts": 694, "forms": 664, "paths": 594}, "r²SCAN": {"forms": 96, "paths": 48, "further_tops_looked_at": 31}}, "forms": [{"form": "A", "Cl": {"height_A": 0.39, "neighbours_A": {"Si": [2.27, 2.31]}, "next_atom_beyond_those_A": 2.88, "Voronoi_volume_A3": 19.1, "from_the_nearest_Co_site_A": 1.18, "Bader_charge_e": -0.85}, "antisites": ["Si on Co, 4.2 Å from the empty site"], "atoms_between_sites": ["Cl", "Co"], "element_of_the_empty_site": "Co", "emptiest_Co_site_before_it_was_emptied": {"height_A": 0.45, "neighbours_A": {"Si": [2.23, 2.28, 2.3, 2.33, 2.34, 2.37], "Co": [2.64]}, "next_atom_beyond_those_A": 2.96, "Voronoi_volume_A3": 12.8}, "nearest_atom_to_that_site_now_A": 1.8, "Cl_to_that_A": 4.9, "host_atoms_well_off_their_sites": 2, "over_the_lowest_form_eV": {"r²SCAN": 0.0}}, {"form": "B", "Cl": {"height_A": 0.04, "neighbours_A": {"Co": [2.29, 2.59], "Si": [2.3, 2.48]}, "next_atom_beyond_those_A": 3.08, "Voronoi_volume_A3": 19.1, "from_the_nearest_Co_site_A": 1.66, "Bader_charge_e": -0.73}, "antisites": ["Cl on Si, 2.3 Å from the empty site", "Si on Co, 4.2 Å from the empty site"], "atoms_between_sites": ["Co"], "element_of_the_empty_site": "Co", "emptiest_Co_site_before_it_was_emptied": {"height_A": 0.17, "neighbours_A": {"Si": [2.28, 2.32, 2.34, 2.49, 2.49, 2.73], "Co": [2.52, 2.56, 2.61, 2.63]}, "next_atom_beyond_those_A": 3.27, "Voronoi_volume_A3": 12.4}, "nearest_atom_to_that_site_now_A": 0.16, "Cl_to_that_A": 3.0, "host_atoms_well_off_their_sites": 2, "over_the_lowest_form_eV": {"r²SCAN": 0.0}}, {"form": "C", "Cl": {"height_A": 0.01, "neighbours_A": {"Co": [2.27, 2.72], "Si": [2.3, 2.44]}, "next_atom_beyond_those_A": 3.1, "Voronoi_volume_A3": 18.7, "from_the_nearest_Co_site_A": 1.62, "Bader_charge_e": -0.74}, "antisites": ["Si on Co, 4.2 Å from the empty site"], "atoms_between_sites": ["Cl"], "element_of_the_empty_site": "Co", "emptiest_Co_site_before_it_was_emptied": {"height_A": 0.17, "neighbours_A": {"Si": [2.28, 2.32, 2.34, 2.49, 2.49, 2.73], "Co": [2.52, 2.56, 2.61, 2.63]}, "next_atom_beyond_those_A": 3.27, "Voronoi_volume_A3": 12.4}, "nearest_atom_to_that_site_now_A": 0.15, "Cl_to_that_A": 3.05, "host_atoms_well_off_their_sites": 1, "over_the_lowest_form_eV": {"r²SCAN": 0.04}}, {"form": "D", "Cl": {"height_A": 1.93, "neighbours_A": {"Co": [2.22, 2.25]}, "next_atom_beyond_those_A": 2.68, "Voronoi_volume_A3": 16.7, "from_the_nearest_Co_site_A": 2.16, "Bader_charge_e": -0.56}, "antisites": ["Cl on Si, 4.4 Å from the empty site", "Si on Co, 2.6 Å from the empty site"], "element_of_the_empty_site": "Co", "emptiest_Co_site_before_it_was_emptied": {"height_A": 0.45, "neighbours_A": {"Si": [2.23, 2.28, 2.3, 2.33, 2.34, 2.37], "Co": [2.64]}, "next_atom_beyond_those_A": 2.96, "Voronoi_volume_A3": 12.8}, "nearest_atom_to_that_site_now_A": 1.84, "Cl_to_that_A": 4.27, "host_atoms_well_off_their_sites": 1, "over_the_lowest_form_eV": {"r²SCAN": 2.06}}, {"form": "E", "Cl": {"height_A": 1.17, "neighbours_A": {"Si": [2.26, 2.42], "Co": [2.44]}, "next_atom_beyond_those_A": 2.83, "Voronoi_volume_A3": 17.9, "from_the_nearest_Co_site_A": 1.66, "Bader_charge_e": -0.79}, "antisites": ["Si on Co, 4.3 Å from the empty site"], "atoms_between_sites": ["Cl", "Co"], "element_of_the_empty_site": "Co", "emptiest_Co_site_before_it_was_emptied": {"height_A": 1.83, "neighbours_A": {"Si": [2.3, 2.3, 2.34, 2.35, 2.35, 2.38, 2.43, 2.51]}, "next_atom_beyond_those_A": 3.22, "Voronoi_volume_A3": 11.6}, "nearest_atom_to_that_site_now_A": 2.21, "Cl_to_that_A": 3.2, "host_atoms_well_off_their_sites": 2, "over_the_lowest_form_eV": {"r²SCAN": 2.15}}, {"form": "F", "Cl": {"height_A": 0.38, "neighbours_A": {"Co": [2.26], "Si": [2.28, 2.35]}, "next_atom_beyond_those_A": 2.67, "Voronoi_volume_A3": 16.0, "from_the_nearest_Co_site_A": 0.64, "Bader_charge_e": -0.82}, "emptiest_Co_site_before_it_was_emptied": {"height_A": 0.06, "neighbours_A": {"Si": [2.24, 2.28, 2.34, 2.37, 2.38, 2.5, 2.5, 2.58, 2.69]}, "next_atom_beyond_those_A": 3.63, "Voronoi_volume_A3": 12.0}, "nearest_atom_to_that_site_now_A": 1.88, "Cl_to_that_A": 4.35, "over_the_lowest_form_eV": {"r²SCAN": 2.22}}, {"form": "G", "Cl": {"height_A": 1.61, "neighbours_A": {"Co": [2.19], "Si": [2.38, 2.48]}, "next_atom_beyond_those_A": 2.77, "Voronoi_volume_A3": 15.9, "from_the_nearest_Co_site_A": 0.67, "Bader_charge_e": -0.79}, "antisites": ["Si on Co, 4.3 Å from the empty site"], "atoms_between_sites": ["Co"], "element_of_the_empty_site": "Co", "emptiest_Co_site_before_it_was_emptied": {"height_A": 0.17, "neighbours_A": {"Si": [2.28, 2.32, 2.34, 2.49, 2.49, 2.73], "Co": [2.52, 2.56, 2.61, 2.63]}, "next_atom_beyond_those_A": 3.27, "Voronoi_volume_A3": 12.4}, "nearest_atom_to_that_site_now_A": 0.26, "Cl_to_that_A": 3.82, "host_atoms_well_off_their_sites": 2, "over_the_lowest_form_eV": {"r²SCAN": 2.83}}, {"form": "H", "Cl": {"height_A": 1.82, "neighbours_A": {"Si": [2.42, 2.52, 2.62, 2.72, 2.73, 2.88, 2.95]}, "next_atom_beyond_those_A": 3.31, "Voronoi_volume_A3": 17.7, "from_the_nearest_Co_site_A": 0.4, "Bader_charge_e": -0.8}, "antisites": ["Si on Co, 4.3 Å from the empty site"], "atoms_between_sites": ["Co"], "element_of_the_empty_site": "Co", "emptiest_Co_site_before_it_was_emptied": {"height_A": 1.83, "neighbours_A": {"Si": [2.3, 2.3, 2.34, 2.35, 2.35, 2.38, 2.43, 2.51]}, "next_atom_beyond_those_A": 3.22, "Voronoi_volume_A3": 11.6}, "nearest_atom_to_that_site_now_A": 2.16, "Cl_to_that_A": 3.67, "host_atoms_well_off_their_sites": 2, "over_the_lowest_form_eV": {"r²SCAN": 2.92}}, {"form": "I", "Cl": {"height_A": 1.59, "neighbours_A": {"Co": [2.2, 2.23], "Si": [2.3]}, "next_atom_beyond_those_A": 2.81, "Voronoi_volume_A3": 17.1, "from_the_nearest_Co_site_A": 1.96, "Bader_charge_e": -0.69}, "antisites": ["Si on Co, 4.2 Å from the empty site"], "atoms_between_sites": ["Cl", "Co", "Si"], "element_of_the_empty_site": "Co", "emptiest_Co_site_before_it_was_emptied": {"height_A": 0.45, "neighbours_A": {"Si": [2.23, 2.28, 2.3, 2.33, 2.34, 2.37], "Co": [2.64]}, "next_atom_beyond_those_A": 2.96, "Voronoi_volume_A3": 12.8}, "nearest_atom_to_that_site_now_A": 1.52, "Cl_to_that_A": 3.58, "host_atoms_well_off_their_sites": 2, "over_the_lowest_form_eV": {"r²SCAN": 3.31}}, {"form": "J", "Cl": {"height_A": 1.33, "neighbours_A": {"Co": [2.19, 2.23], "Si": [2.24]}, "next_atom_beyond_those_A": 2.53, "Voronoi_volume_A3": 16.2, "from_the_nearest_Co_site_A": 1.61, "Bader_charge_e": -0.78}, "emptiest_Co_site_before_it_was_emptied": {"height_A": 0.06, "neighbours_A": {"Si": [2.24, 2.28, 2.34, 2.37, 2.38, 2.5, 2.5, 2.58, 2.69]}, "next_atom_beyond_those_A": 3.63, "Voronoi_volume_A3": 12.0}, "nearest_atom_to_that_site_now_A": 1.84, "Cl_to_that_A": 4.17, "host_atoms_well_off_their_sites": 1, "over_the_lowest_form_eV": {"r²SCAN": 3.38}}], "main_hops": [{"hop": 1, "between_forms": ["H", "E"], "atoms_that_move_A": [["Co", 1.78], ["Cl", 1.3]], "Cl_at_the_top": {"height_A": 1.73, "neighbours_A": {"Si": [2.3, 2.55, 2.66, 2.71, 2.83, 2.92, 2.98]}, "next_atom_beyond_those_A": 3.35, "Voronoi_volume_A3": 17.9, "Bader_charge_e": -0.83, "moment_muB": 0.0}, "top_over_its_two_ends_eV": {"r²SCAN": [0.33, 1.1]}, "top_over_the_lowest_form_eV": {"r²SCAN": 3.26}}, {"hop": 2, "between_forms": ["G", "H"], "atoms_that_move_A": [["Co", 2.16]], "Co_at_the_top": {"height_A": 0.14, "neighbours_A": {"Si": [2.21, 2.24, 2.31], "Cl": [2.22]}, "next_atom_beyond_those_A": 2.68, "Voronoi_volume_A3": 14.2, "Bader_charge_e": -0.15, "moment_muB": 1.0}, "top_over_its_two_ends_eV": {"r²SCAN": [0.59, 0.5]}, "top_over_the_lowest_form_eV": {"r²SCAN": 3.42}}, {"hop": 3, "between_forms": ["one that isn't listed", "one that isn't listed"], "atoms_that_move_A": [["Co", 2.58]], "Co_at_the_top": {"height_A": 2.54, "neighbours_A": {"Si": [2.11, 2.11, 2.15, 2.18]}, "next_atom_beyond_those_A": 2.71, "Voronoi_volume_A3": 13.7, "Bader_charge_e": -0.91}, "top_over_the_lowest_form_eV": {"r²SCAN": 4.0}}, {"hop": 4, "between_forms": ["J", "F"], "atoms_that_move_A": [["Co", 1.93], ["Cl", 1.41]], "Cl_at_the_top": {"height_A": 0.86, "neighbours_A": {"Co": [2.16, 2.19]}, "next_atom_beyond_those_A": 2.53, "Voronoi_volume_A3": 15.2, "Bader_charge_e": -0.65, "moment_muB": 0.02}, "top_over_its_two_ends_eV": {"r²SCAN": [0.64, 1.8]}, "top_over_the_lowest_form_eV": {"r²SCAN": 4.01}}, {"hop": 5, "between_forms": ["one that isn't listed", "one that isn't listed"], "atoms_that_move_A": [["Co", 2.56]], "Co_at_the_top": {"height_A": 2.85, "neighbours_A": {"Si": [2.16, 2.18, 2.33, 2.39]}, "next_atom_beyond_those_A": 2.75, "Voronoi_volume_A3": 13.8}, "top_over_the_lowest_form_eV": {"r²SCAN": 4.06}}, {"hop": 6, "between_forms": ["one that isn't listed", "one that isn't listed"], "atoms_that_move_A": [["Co", 2.4]], "Co_at_the_top": {"height_A": 2.15, "neighbours_A": {"Si": [2.12, 2.14, 2.24, 2.32, 2.35]}, "next_atom_beyond_those_A": 2.73, "Voronoi_volume_A3": 13.3, "moment_muB": 0.2}, "top_over_the_lowest_form_eV": {"r²SCAN": 4.08}}, {"hop": 7, "between_forms": ["I", "D"], "atoms_that_move_A": [["Co", 2.5], ["Cl", 0.85]], "Cl_at_the_top": {"height_A": 2.12, "neighbours_A": {"Co": [2.22, 2.25, 2.25]}, "next_atom_beyond_those_A": 2.57, "Voronoi_volume_A3": 15.1, "Bader_charge_e": -0.64, "moment_muB": 0.0}, "top_over_its_two_ends_eV": {"r²SCAN": [0.81, 2.07]}, "top_over_the_lowest_form_eV": {"r²SCAN": 4.12}}], "lowest_route_along_[001]": {"hops_in_a_repeat": 45, "repeat_A": {"[001]": 10.63, "[1-30]": 0.0}, "highest_hop": 2, "migration_barrier_eV": {"r²SCAN": 3.42, "PBEsol": 3.19, "RPBE": 3.02}}, "lowest_route_along_[1-30]": {"highest_hop": 7, "migration_barrier_eV": {"r²SCAN": 4.12, "PBEsol": 3.94, "RPBE": 3.56}}}], "result": {"in the perfect crystal": {"migration_barrier_eV": {"r²SCAN": 2.72, "PBEsol": 2.62, "RPBE": 2.36}}, "along [001]": {"migration_barrier_eV": {"r²SCAN": 3.42, "PBEsol": 3.19, "RPBE": 3.02}}, "along [1-30]": {"migration_barrier_eV": {"r²SCAN": 4.12, "PBEsol": 3.94, "RPBE": 3.56}}, "easiest_top_over_the_lowest_state_in_the_perfect_crystal_eV": {"r²SCAN": 0.57, "PBEsol": 0.7, "RPBE": 0.67}, "easiest_direction_less_the_perfect_crystal_eV": {"r²SCAN": 0.7, "PBEsol": 0.56, "RPBE": 0.66}, "with_the_segregation_energy_counted": {"about": "That difference plus the segregation energy is the change in the activation energy of the flux that this defect carries, while it's dilute and in equilibrium with the perfect crystal. A strongly bound one soon fills its sites, and then gains less. Another defect may carry more.", "easiest_direction_less_the_perfect_crystal_eV": {"r²SCAN": -2.15, "PBEsol": -1.93, "RPBE": -1.69}, "agreement": "The methods agree on the sign. In r²SCAN, PBEsol and RPBE that flux has a lower activation energy along the boundary. They span 0.46 eV, or 21% of the largest."}, "log10_rates": {"about": "The common logarithm of (kT/h) exp(−E/kT), per second, with that migration barrier as E. The prefactor is assumed, and entropies and correlation are left out, so it may be off by a few powers of ten. It's for a defect that is already there.", "at_100_C": {"easiest direction": {"r²SCAN": -33.3, "PBEsol": -30.2, "RPBE": -27.9, "spread": 5.4}, "perfect crystal": {"r²SCAN": -23.8, "PBEsol": -22.5, "RPBE": -19.0, "spread": 4.8}}, "at_400_C": {"easiest direction": {"r²SCAN": -12.5, "PBEsol": -10.7, "RPBE": -9.5, "spread": 3.0}, "perfect crystal": {"r²SCAN": -7.2, "PBEsol": -6.5, "RPBE": -4.5, "spread": 2.7}}}}, "structures": {"of": "Cl in place of Co, with one Co vacancy, at the boundary, relaxed in r²SCAN", "cell_A": [[10.6311, 0.0, 0.0], [0.0, 8.4046, 0.0], [0.0, 0.0, 24.8159]], "boundary_at_z_A": 12.41, "symbols": "Si Si Si Si Si Si Si Si Si Si Si Si Si Si Si Si Si Si Si Si Co Co Co Co Co Co Co Co Co Co Si Si Si Si Si Si Si Si Si Si Si Si Si Si Si Si Si Si Si Si Si Si Si Si Si Si Si Si Si Si Si Si Si Si Si Si Si Si Si Si Si Si Si Si Si Si Si Si Si Si Si Si Si Si Si Si Si Si Si Si Si Si Si Si Si Si Si Si Si Si Si Si Si Si Si Si Si Si Si Si Si Si Si Si Si Si Si Si Si Si Si Si Si Si Si Si Co Co Co Co Co Co Co Co Co Co Co Co Co Co Co Co Co Co Co Co Co Co Co Co Co Co Co Co Co Co Co Co Co Co Co Co Co Co Co Co Co Co Co Co Co Co Cl", "lowest_form_A": [[3.66, 7.07, 0.01], [0.06, 6.96, 0.96], [9.3, 2.71, 1.14], [1.3, 2.67, 1.15], [3.94, 2.69, 1.15], [6.72, 2.5, 1.17], [1.42, 0.26, 1.95], [9.24, 0.24, 1.96], [4.04, 0.05, 1.97], [6.64, 0.03, 1.98], [1.36, 8.12, 22.98], [9.35, 8.11, 22.99], [9.25, 2.19, 23.51], [1.4, 2.17, 23.52], [6.73, 2.35, 23.58], [3.94, 2.54, 23.59], [6.38, 4.64, 24.62], [8.87, 5.31, 24.75], [1.8, 5.15, 24.79], [7.25, 7.15, 24.79], [2.72, 0.79, 0.03], [8.02, 0.85, 0.06], [5.47, 6.51, 1.22], [7.83, 4.4, 1.83], [2.63, 4.32, 1.97], [8.08, 4.06, 22.85], [5.45, 6.57, 23.54], [0.08, 6.29, 23.7], [10.61, 3.74, 24.37], [4.04, 4.79, 24.64], [9.26, 6.0, 2.77], [1.36, 6.0, 2.81], [3.97, 5.97, 2.87], [6.68, 6.01, 3.0], [9.24, 3.54, 3.6], [6.61, 3.49, 3.64], [1.33, 3.51, 3.65], [3.98, 3.48, 3.66], [1.31, 0.99, 4.49], [3.99, 0.99, 4.49], [6.63, 0.98, 4.49], [9.31, 1.0, 4.51], [1.31, 6.88, 5.3], [3.97, 6.88, 5.32], [9.32, 6.88, 5.33], [6.64, 6.88, 5.36], [1.31, 4.37, 6.15], [9.3, 4.36, 6.15], [3.94, 4.35, 6.19], [6.65, 4.35, 6.19], [9.31, 1.86, 7.0], [1.3, 1.84, 7.03], [3.96, 1.82, 7.02], [6.64, 1.85, 6.99], [1.25, 7.7, 7.91], [9.31, 7.71, 7.86], [4.0, 7.71, 7.83], [6.66, 7.72, 7.84], [9.28, 5.2, 8.71], [1.31, 5.23, 8.69], [6.7, 5.22, 8.62], [3.95, 5.27, 8.6], [9.3, 2.72, 9.54], [3.86, 2.65, 9.4], [1.35, 2.72, 9.53], [6.68, 2.62, 9.46], [3.95, 0.11, 10.29], [6.5, 0.3, 10.24], [9.47, 0.38, 10.31], [1.35, 0.24, 10.59], [1.4, 6.08, 11.18], [9.24, 5.92, 11.21], [3.94, 6.12, 11.22], [6.67, 6.01, 11.29], [3.94, 3.63, 12.22], [1.48, 3.63, 12.15], [9.16, 3.53, 12.17], [3.7, 1.09, 12.44], [6.64, 3.39, 12.21], [10.59, 1.4, 13.36], [1.38, 5.76, 13.57], [9.23, 5.77, 13.57], [6.74, 5.9, 13.62], [3.94, 5.85, 13.62], [9.26, 8.15, 14.5], [1.41, 8.2, 14.42], [6.56, 8.39, 14.54], [4.01, 8.32, 14.48], [1.38, 2.38, 15.22], [9.29, 2.41, 15.22], [6.68, 2.42, 15.38], [4.0, 2.39, 15.32], [1.39, 4.85, 16.05], [3.99, 4.89, 16.06], [9.27, 4.85, 16.04], [6.65, 4.89, 16.06], [9.34, 7.39, 16.93], [6.63, 7.42, 16.95], [4.01, 7.41, 16.97], [1.32, 7.39, 16.91], [9.33, 1.54, 17.76], [6.65, 1.54, 17.79], [1.34, 1.54, 17.76], [4.0, 1.54, 17.78], [9.31, 4.04, 18.55], [1.34, 4.04, 18.56], [6.65, 4.08, 18.63], [3.99, 4.06, 18.63], [1.36, 6.57, 19.43], [9.31, 6.57, 19.42], [6.67, 6.57, 19.46], [3.99, 6.57, 19.48], [9.31, 0.69, 20.23], [1.36, 0.66, 20.25], [6.65, 0.72, 20.3], [4.01, 0.71, 20.31], [1.28, 3.15, 21.07], [9.34, 3.17, 21.1], [3.93, 3.24, 21.12], [6.7, 3.24, 21.12], [1.32, 5.74, 21.86], [6.74, 5.71, 21.9], [9.33, 5.72, 21.92], [3.96, 5.66, 22.06], [6.66, 8.32, 22.75], [4.03, 8.32, 22.79], [5.31, 1.78, 2.72], [10.61, 1.85, 2.8], [2.65, 7.72, 3.62], [8.0, 7.73, 3.67], [10.6, 5.19, 4.43], [5.3, 5.16, 4.56], [7.96, 2.68, 5.3], [2.64, 2.66, 5.34], [10.63, 0.14, 6.19], [5.31, 0.16, 6.18], [2.61, 6.08, 7.01], [8.0, 6.04, 7.01], [-0.01, 3.56, 7.87], [5.3, 3.55, 7.89], [2.6, 0.92, 8.72], [8.0, 0.98, 8.69], [-0.07, 6.9, 9.72], [5.38, 6.87, 9.65], [7.87, 4.29, 10.4], [2.73, 4.42, 10.34], [5.14, 1.96, 11.08], [10.7, 2.09, 11.29], [5.3, 4.36, 10.38], [2.65, 7.58, 12.52], [5.41, 1.81, 13.64], [2.71, 3.98, 14.19], [7.9, 3.96, 14.17], [5.32, 6.6, 15.19], [0.02, 6.49, 15.17], [8.01, 0.7, 16.09], [2.66, 0.68, 16.1], [0.02, 3.21, 16.85], [5.32, 3.25, 16.97], [2.68, 5.73, 17.73], [7.97, 5.73, 17.72], [0.02, 8.25, 18.58], [5.33, 8.26, 18.64], [7.98, 2.38, 19.44], [2.66, 2.37, 19.44], [10.62, 4.87, 20.23], [5.32, 4.89, 20.34], [8.03, 7.46, 21.15], [2.67, 7.44, 21.18], [10.63, 1.36, 21.97], [5.32, 1.63, 22.04], [2.46, 4.04, 22.78], [7.92, 8.73, 12.02]], "top_of_the_easiest_route_A": [[3.66, 7.07, 0.01], [0.06, 6.96, 0.96], [9.3, 2.71, 1.14], [1.3, 2.67, 1.15], [3.94, 2.69, 1.15], [6.72, 2.5, 1.17], [1.42, 0.26, 1.95], [9.24, 0.24, 1.96], [4.04, 0.05, 1.97], [6.64, 0.03, 1.98], [1.36, 8.12, 22.98], [9.35, 8.11, 22.99], [9.25, 2.19, 23.51], [1.4, 2.17, 23.52], [6.73, 2.35, 23.58], [3.94, 2.54, 23.59], [6.38, 4.64, 24.62], [8.87, 5.31, 24.75], [1.8, 5.15, 24.79], [7.25, 7.15, 24.79], [2.72, 0.79, 0.03], [8.02, 0.85, 0.06], [5.47, 6.51, 1.22], [7.83, 4.4, 1.83], [2.63, 4.32, 1.97], [8.08, 4.06, 22.85], [5.45, 6.57, 23.54], [0.08, 6.29, 23.7], [10.61, 3.74, 24.37], [4.04, 4.79, 24.64], [9.26, 6.01, 2.77], [1.36, 6.0, 2.81], [3.97, 5.98, 2.86], [6.7, 6.02, 2.99], [9.26, 3.55, 3.6], [6.62, 3.49, 3.64], [1.33, 3.52, 3.64], [4.0, 3.49, 3.64], [1.33, 1.01, 4.47], [4.0, 1.0, 4.47], [6.65, 1.0, 4.49], [9.32, 1.01, 4.5], [1.34, 6.89, 5.32], [3.99, 6.89, 5.32], [9.32, 6.9, 5.34], [6.65, 6.89, 5.36], [1.34, 4.39, 6.11], [9.31, 4.38, 6.15], [3.98, 4.35, 6.15], [6.68, 4.37, 6.18], [9.32, 1.86, 7.01], [1.34, 1.85, 6.99], [4.0, 1.86, 6.98], [6.67, 1.85, 7.01], [1.36, 7.81, 7.85], [9.34, 7.75, 7.85], [4.0, 7.8, 7.86], [6.65, 7.74, 7.84], [9.31, 5.25, 8.69], [1.2, 5.34, 8.52], [6.73, 5.2, 8.71], [4.16, 5.32, 8.49], [9.3, 2.7, 9.49], [4.2, 2.52, 9.42], [1.19, 2.57, 9.47], [6.72, 2.72, 9.51], [3.98, 0.2, 10.44], [6.64, 0.17, 10.33], [9.34, 0.25, 10.44], [1.36, 0.28, 10.55], [1.24, 6.31, 11.29], [9.26, 6.18, 11.17], [4.16, 6.29, 11.37], [6.71, 6.01, 11.16], [6.62, 3.61, 12.12], [1.51, 2.94, 12.79], [8.9, 3.04, 12.42], [3.52, 1.58, 12.49], [7.14, 1.15, 12.46], [10.5, 1.19, 13.33], [1.35, 5.61, 13.66], [9.23, 5.66, 13.62], [6.55, 5.73, 13.62], [3.73, 5.73, 13.72], [9.14, 8.02, 14.46], [1.38, 8.09, 14.37], [6.55, 8.28, 14.46], [3.99, 8.33, 14.34], [1.33, 2.36, 15.14], [9.22, 2.3, 15.2], [6.65, 2.33, 15.44], [3.97, 2.4, 15.34], [1.32, 4.86, 16.18], [3.95, 4.86, 16.18], [9.2, 4.82, 16.06], [6.59, 4.88, 16.1], [9.31, 7.34, 16.96], [6.57, 7.36, 16.95], [3.95, 7.42, 16.97], [1.31, 7.4, 16.93], [9.29, 1.5, 17.76], [6.62, 1.5, 17.81], [1.31, 1.5, 17.76], [3.96, 1.49, 17.77], [9.3, 4.0, 18.54], [1.29, 4.0, 18.58], [6.62, 4.05, 18.64], [3.96, 4.05, 18.67], [1.32, 6.56, 19.46], [9.27, 6.56, 19.43], [6.65, 6.56, 19.48], [3.97, 6.55, 19.5], [9.29, 0.67, 20.25], [1.34, 0.64, 20.27], [6.62, 0.69, 20.3], [3.99, 0.7, 20.32], [1.27, 3.14, 21.08], [9.32, 3.16, 21.1], [3.91, 3.22, 21.12], [6.69, 3.23, 21.13], [1.3, 5.72, 21.86], [6.73, 5.69, 21.91], [9.33, 5.72, 21.92], [3.95, 5.65, 22.07], [6.65, 8.32, 22.76], [4.03, 8.31, 22.79], [5.32, 1.78, 2.72], [10.61, 1.86, 2.8], [2.66, 7.72, 3.63], [8.01, 7.74, 3.67], [10.61, 5.22, 4.44], [5.32, 5.17, 4.53], [7.98, 2.69, 5.31], [2.67, 2.68, 5.32], [10.66, 0.18, 6.17], [5.32, 0.18, 6.17], [2.67, 6.07, 7.05], [8.0, 6.06, 7.03], [0.04, 3.57, 7.86], [5.34, 3.56, 7.86], [2.67, 1.06, 8.77], [8.0, 0.98, 8.72], [0.06, 6.96, 9.58], [5.32, 6.87, 9.61], [8.09, 4.36, 10.44], [5.37, 1.9, 11.19], [10.62, 2.02, 11.28], [-0.0, 4.63, 12.17], [7.89, 7.43, 12.57], [2.72, 7.67, 12.35], [5.37, 1.8, 13.7], [4.5, 4.19, 12.27], [7.82, 3.96, 14.29], [5.19, 6.55, 15.21], [0.0, 6.45, 15.26], [7.96, 0.59, 16.12], [2.61, 0.69, 16.02], [-0.01, 3.15, 16.79], [5.28, 3.22, 17.0], [2.64, 5.72, 17.78], [7.94, 5.7, 17.75], [-0.0, 8.24, 18.6], [5.29, 8.23, 18.64], [7.97, 2.36, 19.44], [2.63, 2.34, 19.44], [10.6, 4.85, 20.22], [5.3, 4.87, 20.35], [8.01, 7.45, 21.17], [2.66, 7.42, 21.19], [10.62, 1.36, 21.97], [5.31, 1.62, 22.04], [2.45, 4.03, 22.78], [2.99, 4.28, 10.65]]}, "notes_on_the_results": {"doubts": ["For Cl in place of Co, with one Co vacancy, at the boundary: its lowest form has an atom on another element's site, and might come apart. Such forms weren't sought systematically, so other cells may have one that was missed. In r²SCAN, at the relaxations' settings, it lies 0.30 eV under the lowest relaxed form with none, from which its barriers would be that much lower. The relaxed hops of its routes don't pass that form, so its barriers assume equilibrium between the forms, and leaving it may take more.", "For Cl in place of Co, with one Co vacancy, at the boundary: its route along [001] passes a form with an atom on another element's site, and such routes weren't sought systematically.", "For Cl in place of Co, with one Co vacancy, at the boundary: its route along [1-30] passes a form with an atom on another element's site, and such routes weren't sought systematically.", "For Cl in place of Co, with one Co vacancy, in the perfect crystal: its route in any direction passes a form with an atom on another element's site, and such routes weren't sought systematically."]}, "run_times": ["search for forms and paths on the learned potential PET-MAD (173 atoms): 12,821 s on 16 vCPUs (Intel Xeon).", "r²SCAN relaxations of forms, paths and saddles in the DFT code, 179 runs (95 to 173 atoms): 189 to 5,904 s each on 8 vCPUs (AMD EPYC, AMD EPYC 9755, Intel Xeon, Intel Xeon 6975P-C).", "search for forms and paths on the learned potential PET-MAD, 15 runs (95 to 173 atoms): 5 to 5,780 s each on 8 vCPUs (AMD EPYC, Intel Xeon).", "r²SCAN single point, with a search for lower electronic states, in the DFT code, 19 runs (173 to 324 atoms): 43 to 93 s each on one H100.", "PBEsol stresses of the perfect crystal, for its lattice, in the DFT code (3 atoms): 6 s on 16 vCPUs (AMD EPYC).", "PBEsol single point, with a search for lower electronic states, in the DFT code, 5 runs (173 atoms): 20 to 31 s each on one H100.", "RPBE stresses of the perfect crystal, for its lattice, in the DFT code (3 atoms): 6 s on 16 vCPUs (AMD EPYC).", "RPBE single point, with a search for lower electronic states, in the DFT code, 5 runs (173 atoms): 23 to 26 s each on one H100.", "r²SCAN single point, with a search for lower electronic states, in the DFT code (174 atoms): 42 s on one H200.", "PBEsol single point, with a search for lower electronic states, in the DFT code (174 atoms): 25 s on one H200.", "RPBE single point, with a search for lower electronic states, in the DFT code (174 atoms): 19 s on one H200.", "r²SCAN single point, with a search for lower electronic states, in the DFT code, 8 runs (95 to 96 atoms): 330 to 526 s each on 8 vCPUs (AMD EPYC, AMD EPYC 9755).", "PBEsol single point, with a search for lower electronic states, in the DFT code, 3 runs (95 to 96 atoms): 149 to 171 s each on 8 vCPUs (AMD EPYC).", "RPBE single point, with a search for lower electronic states, in the DFT code, 3 runs (95 to 96 atoms): 137 to 180 s each on 8 vCPUs (AMD EPYC).", "r²SCAN relaxation (95 atoms): 104 s on 8 vCPUs (AMD EPYC 9755).", "r²SCAN relaxation (323 atoms): 13 s on one H100."]}